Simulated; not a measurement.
{"material": "amorphous Y₀.₆B₀.₄O₁.₅ on Si", "family": "amorphous insulators on silicon, germanium and other cubic channels", "design": {"channel": "Si", "host": "Y", "guest": "B", "share": 0.4, "nitrogen": 0}, "what": "one periodic stack of amorphous Y₀.₆B₀.₄O₁.₅ and Si(001), with two interfaces", "formula": "Y29B19O88Si88", "method": "A stack is periodic, with two abrupt interfaces on Si(001), and has no native oxide, interlayer, hydrogen or fixed charge. The insulator has just enough extra anions to take the electrons of the faces' cut bonds. The insulator was melted and quenched between the faces by the learned potential PET-MAD, with every mass set to 25 u, under restraints that keep the channel whole, its back bonds free of anions, the anions apart and the film unpolarised. Then r²SCAN relaxed it for up to about eight steps at one k-point, with the channel's inner planes held, and lined up the two sides by the potentials at their atoms. The insulator's edges are medians over 6 cells of the glass alone, which PET-MAD quenched and r²SCAN relaxed. They are from PBE0 with 1/ε∞ of exact exchange, in one snapshot of PET-MAD's zero-point and 300 K vibrations. The channel's edges are HSE06's at r²SCAN's lattice, with the valence edge raised as spin–orbit coupling raises r²SCAN's. The code is our DFT code, but for the channel's lattice and spin–orbit shift and the glass's ε∞, which are VASP's.", "check_against_measurements": {"summary": "This method failed its check, against internal photoemission from one group on 12 channels and photoemission from seven groups on silicon. Between channels, a change in the insulator's conduction edge over the channel's valence edge was 0.68 eV off (root mean square), where 0.5 was allowed and predicting no change gives 0.70. A change of insulator was 0.69 eV off for electrons, against 0.64, and 0.87 for holes, against 0.92. Without silica, both were about twice as far off as predicting no change. Against internal photoemission, the conduction edges of insulators other than silica lay 0.5 eV too low on silicon, on average, and 0.5 eV too high on germanium. Barriers for holes were 0.7 eV too high on average, and Al₂O₃'s and HfO₂'s on silicon 0.9 to 2.3 eV too high. Nine of the alloy channels weren't compared, SiGe among them. The channel's gap, which the barrier for electrons subtracts, is unchecked, as are the density, the permittivity and the bonds.", "properties": {}}, "caveats": ["The potential feels no long-range field, and it sets where the ions near the interface end up, and so the interface's dipole. Melting eight pairs again in r²SCAN moved their mean barriers by up to 0.7 eV, and the standard errors leave that out.", "A stack has a gap if r²SCAN gives it over 0.3 eV at its one k-point. The others are averaged in, and the mean is unsound if they are the majority.", "By our own rule, a cell is partly crystallised if its cations' strongest Bragg peak is over half a perfect crystal's. Glassy ones have 0.15 to 0.4 of it, and some lie between.", "The hybrid's gaps of these glasses can miss those of real films by about 2 eV either way. Silica's is 9.9 eV against a measured 8.9 (Afanas'ev and Stesmans, 2000)."], "against_photoemission": "This very pair wasn't compared. In the check's Y₂O₃ on Si, the insulator's conduction edge over the channel's valence edge is 0.13 eV below the median of 2 series of measurements (whose values span 0.4 eV), and the barrier for holes is 0.14 eV below the median of 2 series of measurements (whose values span 0.8 eV). This design may miss by another amount.", "this_stack": {"electron_barrier_ev": 1.501, "hole_barrier_ev": 4.201, "r2scan_gap_at_one_k_point_ev": 1.143}, "mean_of_all_stacks": {"electron_barrier_ev": 2.144, "hole_barrier_ev": 3.558, "percent_with_a_gap": 100.0}, "partly_crystallised": false, "strongest_bragg_peak_of_the_cations": 0.277, "mean_atom_of_the_channel_faces": {"bonds_to_insulator_anions": 2.0, "bonds_to_insulator_cations": 0.0, "bonds_along_the_face": 0.0, "share_with_under_four_bonds": 0.0}, "largest_force_left_ev_angstrom": 0.085, "quench_ps": 13.8, "structure_from_learned_potential": {"lattice_angstrom": [[10.88, 0.0, 0.0], [0.0, 10.88, 0.0], [0.0, 0.0, 31.085]], "sites_fractional": [["Si", 0.0203, 0.0188, 0.4402], ["Si", 0.2237, 0.2373, 0.4423], ["Si", 0.014, 0.5272, 0.4393], ["Si", 0.2267, 0.7296, 0.4374], ["Si", 0.5107, 0.0374, 0.4448], ["Si", 0.7207, 0.2436, 0.4407], ["Si", 0.512, 0.5209, 0.4304], ["Si", 0.7272, 0.7251, 0.4437], ["Si", 0.1205, 0.3794, 0.3967], ["Si", 0.3706, 0.1328, 0.3968], ["Si", 0.1241, 0.878, 0.3947], ["Si", 0.3708, 0.6335, 0.3908], ["Si", 0.6242, 0.3764, 0.3912], ["Si", 0.8713, 0.1293, 0.3988], ["Si", 0.6203, 0.8814, 0.4021], ["Si", 0.8716, 0.6313, 0.3951], ["Si", 0.9969, 0.2513, 0.3522], ["Si", 0.2525, 0.0009, 0.3514], ["Si", 0.9985, 0.7537, 0.3506], ["Si", 0.2496, 0.4976, 0.3504], ["Si", 0.4966, 0.25, 0.35], ["Si", 0.7495, 0.9991, 0.3539], ["Si", 0.5026, 0.759, 0.3513], ["Si", 0.7539, 0.5013, 0.3499], ["Si", 0.125, 0.125, 0.3062], ["Si", 0.375, 0.375, 0.3062], ["Si", 0.125, 0.625, 0.3062], ["Si", 0.375, 0.875, 0.3062], ["Si", 0.625, 0.125, 0.3062], ["Si", 0.875, 0.375, 0.3062], ["Si", 0.625, 0.625, 0.3062], ["Si", 0.875, 0.875, 0.3062], ["Si", 0.0, 0.0, 0.2625], ["Si", 0.25, 0.25, 0.2625], ["Si", 0.0, 0.5, 0.2625], ["Si", 0.25, 0.75, 0.2625], ["Si", 0.5, 0.0, 0.2625], ["Si", 0.75, 0.25, 0.2625], ["Si", 0.5, 0.5, 0.2625], ["Si", 0.75, 0.75, 0.2625], ["Si", 0.125, 0.375, 0.2187], ["Si", 0.375, 0.125, 0.2187], ["Si", 0.125, 0.875, 0.2187], ["Si", 0.375, 0.625, 0.2187], ["Si", 0.625, 0.375, 0.2187], ["Si", 0.875, 0.125, 0.2187], ["Si", 0.625, 0.875, 0.2187], ["Si", 0.875, 0.625, 0.2187], ["Si", 0.0, 0.25, 0.175], ["Si", 0.25, 0.0, 0.175], ["Si", 0.0, 0.75, 0.175], ["Si", 0.25, 0.5, 0.175], ["Si", 0.5, 0.25, 0.175], ["Si", 0.75, 0.0, 0.175], ["Si", 0.5, 0.75, 0.175], ["Si", 0.75, 0.5, 0.175], ["Si", 0.125, 0.125, 0.1312], ["Si", 0.375, 0.375, 0.1312], ["Si", 0.125, 0.625, 0.1312], ["Si", 0.375, 0.875, 0.1312], ["Si", 0.625, 0.125, 0.1312], ["Si", 0.875, 0.375, 0.1312], ["Si", 0.625, 0.625, 0.1312], ["Si", 0.875, 0.875, 0.1312], ["Si", 0.9892, 0.0057, 0.09], ["Si", 0.2467, 0.258, 0.0866], ["Si", 0.9988, 0.4994, 0.0845], ["Si", 0.2568, 0.7439, 0.0876], ["Si", 0.4977, 0.9994, 0.0878], ["Si", 0.749, 0.2541, 0.0865], ["Si", 0.4971, 0.5008, 0.0847], ["Si", 0.7506, 0.7527, 0.0872], ["Si", 0.1238, 0.3749, 0.037], ["Si", 0.374, 0.1305, 0.0462], ["Si", 0.1169, 0.8731, 0.0542], ["Si", 0.376, 0.6245, 0.0366], ["Si", 0.6275, 0.3794, 0.041], ["Si", 0.8685, 0.1239, 0.0423], ["Si", 0.6228, 0.8751, 0.0436], ["Si", 0.8742, 0.6319, 0.0416], ["Si", 0.018, 0.2159, 0.9976], ["Si", 0.2238, 0.0092, 0.0135], ["Si", 0.0226, 0.7499, 0.0028], ["Si", 0.2245, 0.5244, 0.9909], ["Si", 0.5191, 0.2288, 0.0008], ["Si", 0.7243, 0.0156, 0.9978], ["Si", 0.5288, 0.7346, 0.9954], ["Si", 0.7369, 0.5245, 0.9965], ["Y", 0.2463, 0.4132, 0.8716], ["B", 0.8595, 0.7462, 0.6289], ["O", 0.3862, 0.9793, 0.8388], ["O", 0.6086, 0.5125, 0.6666], ["O", 0.3225, 0.8752, 0.6878], ["O", 0.6945, 0.6289, 0.5876], ["B", 0.5227, 0.6025, 0.6636], ["Y", 0.1344, 0.3762, 0.6254], ["O", 0.8239, 0.5158, 0.8466], ["O", 0.5034, 0.8049, 0.9502], ["O", 0.9869, 0.077, 0.7253], ["O", 0.1048, 0.2416, 0.5697], ["O", 0.2962, 0.3111, 0.662], ["O", 0.435, 0.4568, 0.4671], ["Y", 0.0033, 0.4544, 0.8035], ["O", 0.0056, 0.8172, 0.956], ["B", 0.2912, 0.6009, 0.583], ["Y", 0.7916, 0.124, 0.829], ["O", 0.7769, 0.9551, 0.954], ["O", 0.6998, 0.7054, 0.7447], ["O", 0.2432, 0.4989, 0.9398], ["B", 0.0786, 0.1871, 0.8394], ["Y", 0.3974, 0.4179, 0.5315], ["O", 0.201, 0.4292, 0.7937], ["O", 0.2891, 0.9142, 0.982], ["O", 0.5827, 0.5264, 0.765], ["O", 0.3853, 0.6256, 0.5546], ["O", 0.8073, 0.4689, 0.9553], ["O", 0.9393, 0.3948, 0.6645], ["O", 0.08, 0.1735, 0.6415], ["O", 0.0974, 0.7478, 0.7278], ["O", 0.9683, 0.2302, 0.9478], ["O", 0.2695, 0.7895, 0.8828], ["O", 0.0606, 0.304, 0.855], ["B", 0.5016, 0.5546, 0.8678], ["O", 0.8249, 0.7302, 0.8645], ["B", 0.0011, 0.4777, 0.6916], ["O", 0.9271, 0.6542, 0.8016], ["O", 0.2244, 0.7917, 0.7905], ["O", 0.1133, 0.0953, 0.9897], ["Y", 0.9479, 0.2975, 0.5223], ["O", 0.1227, 0.6264, 0.4513], ["Y", 0.7488, 0.5361, 0.5182], ["O", 0.8525, 0.3072, 0.7909], ["Y", 0.9918, 0.0128, 0.9251], ["O", 0.4991, 0.7335, 0.766], ["O", 0.8616, 0.6649, 0.6587], ["Y", 0.1909, 0.1401, 0.7024], ["B", 0.3786, 0.2192, 0.653], ["O", 0.7756, 0.7379, 0.4925], ["O", 0.8221, 0.9438, 0.8691], ["O", 0.3412, 0.1021, 0.6504], ["O", 0.5714, 0.1125, 0.8322], ["O", 0.3508, 0.9433, 0.5715], ["Y", 0.495, 0.3971, 0.7132], ["O", 0.8594, 0.9023, 0.7465], ["O", 0.3804, 0.5563, 0.8538], ["B", 0.6551, 0.2169, 0.7466], ["B", 0.965, 0.9701, 0.7462], ["B", 0.86, 0.6338, 0.8377], ["O", 0.6234, 0.6092, 0.4531], ["O", 0.5645, 0.4448, 0.8712], ["B", 0.1337, 0.8153, 0.7624], ["O", 0.0654, 0.9239, 0.7709], ["O", 0.4371, 0.2261, 0.5544], ["Y", 0.9037, 0.9617, 0.547], ["Y", 0.5461, 0.2418, 0.8958], ["O", 0.1196, 0.1285, 0.4568], ["Y", 0.1678, 0.953, 0.8376], ["B", 0.6091, 0.7147, 0.5985], ["Y", 0.3533, 0.9388, 0.9198], ["O", 0.3761, 0.2666, 0.8617], ["O", 0.1748, 0.0221, 0.9035], ["B", 0.8923, 0.8414, 0.8647], ["O", 0.0153, 0.8386, 0.8689], ["Y", 0.4607, 0.9327, 0.6292], ["O", 0.7173, 0.1118, 0.7584], ["B", 0.3854, 0.953, 0.7153], ["Y", 0.6558, 0.8335, 0.902], ["Y", 0.6419, 0.9015, 0.7587], ["Y", 0.4245, 0.8141, 0.5276], ["Y", 0.2986, 0.1061, 0.5349], ["O", 0.761, 0.3139, 0.485], ["O", 0.6853, 0.2772, 0.617], ["O", 0.2455, 0.4802, 0.5804], ["O", 0.5385, 0.0047, 0.8965], ["Y", 0.6774, 0.4102, 0.8143], ["O", 0.6228, 0.1243, 0.9854], ["O", 0.5116, 0.9579, 0.7108], ["O", 0.6355, 0.6308, 0.9819], ["O", 0.291, 0.7849, 0.4788], ["Y", 0.2454, 0.6879, 0.6801], ["O", 0.8323, 0.1406, 0.5436], ["B", 0.2074, 0.3472, 0.7604], ["O", 0.6004, 0.4219, 0.5425], ["O", 0.0585, 0.5295, 0.8747], ["Y", 0.8952, 0.6985, 0.7323], ["O", 0.5023, 0.2531, 0.6573], ["O", 0.7482, 0.2703, 0.8726], ["O", 0.1082, 0.5265, 0.6773], ["O", 0.9496, 0.4741, 0.4824], ["O", 0.318, 0.2974, 0.7472], ["O", 0.2496, 0.6812, 0.613], ["O", 0.0653, 0.0302, 0.5803], ["O", 0.3242, 0.0319, 0.7427], ["Y", 0.6418, 0.2271, 0.5453], ["O", 0.1201, 0.639, 0.9858], ["Y", 0.3867, 0.1665, 0.8011], ["B", 0.5906, 0.6515, 0.7581], ["O", 0.5877, 0.8909, 0.8308], ["Y", 0.4026, 0.7535, 0.8278], ["O", 0.6174, 0.1415, 0.4601], ["O", 0.9904, 0.0986, 0.8482], ["O", 0.4615, 0.2778, 0.9566], ["O", 0.5794, 0.8188, 0.5771], ["O", 0.1012, 0.3045, 0.7396], ["Y", 0.9008, 0.3824, 0.9037], ["B", 0.5232, 0.9981, 0.8491], ["B", 0.0793, 0.1414, 0.5982], ["O", 0.1788, 0.1528, 0.8157], ["O", 0.9462, 0.4986, 0.731], ["O", 0.8663, 0.4286, 0.5648], ["O", 0.4439, 0.0015, 0.49], ["O", 0.5594, 0.2699, 0.77], ["O", 0.5387, 0.707, 0.6383], ["O", 0.4177, 0.5844, 0.6877], ["O", 0.2678, 0.2762, 0.4902], ["B", 0.5978, 0.1986, 0.6317], ["O", 0.6946, 0.2886, 0.713], ["O", 0.9697, 0.9576, 0.4833], ["Y", 0.121, 0.6872, 0.9108], ["Y", 0.7648, 0.4593, 0.6243], ["Y", 0.8945, 0.2605, 0.7236], ["O", 0.5901, 0.0835, 0.6171], ["O", 0.8668, 0.8331, 0.603], ["O", 0.557, 0.6677, 0.8707]]}, "structure_after_r2scan": {"lattice_angstrom": [[10.88, 0.0, 0.0], [0.0, 10.88, 0.0], [0.0, 0.0, 31.085]], "sites_fractional": [["Si", 0.0196, 0.0173, 0.4359], ["Si", 0.2261, 0.2299, 0.4415], ["Si", 0.0191, 0.5257, 0.4383], ["Si", 0.2294, 0.7301, 0.4375], ["Si", 0.5196, 0.0308, 0.4415], ["Si", 0.7267, 0.2382, 0.4371], ["Si", 0.5099, 0.5181, 0.4302], ["Si", 0.7287, 0.7185, 0.4429], ["Si", 0.1262, 0.3777, 0.3969], ["Si", 0.3727, 0.1272, 0.3964], ["Si", 0.1282, 0.8767, 0.3937], ["Si", 0.3719, 0.6332, 0.3908], ["Si", 0.6242, 0.3753, 0.3912], ["Si", 0.8725, 0.1268, 0.3955], ["Si", 0.6259, 0.8766, 0.4007], ["Si", 0.8728, 0.6273, 0.3948], ["Si", 1.0, 0.2526, 0.3514], ["Si", 0.2534, 0.9999, 0.3502], ["Si", 0.9988, 0.7528, 0.3505], ["Si", 0.2507, 0.4984, 0.35], ["Si", 0.4963, 0.2492, 0.3498], ["Si", 0.7495, 0.9974, 0.352], ["Si", 0.5028, 0.7575, 0.3507], ["Si", 0.7533, 0.5002, 0.3495], ["Si", 0.125, 0.125, 0.3062], ["Si", 0.375, 0.375, 0.3062], ["Si", 0.125, 0.625, 0.3062], ["Si", 0.375, 0.875, 0.3062], ["Si", 0.625, 0.125, 0.3062], ["Si", 0.875, 0.375, 0.3062], ["Si", 0.625, 0.625, 0.3062], ["Si", 0.875, 0.875, 0.3062], ["Si", 0.0, 0.0, 0.2625], ["Si", 0.25, 0.25, 0.2625], ["Si", 0.0, 0.5, 0.2625], ["Si", 0.25, 0.75, 0.2625], ["Si", 0.5, 0.0, 0.2625], ["Si", 0.75, 0.25, 0.2625], ["Si", 0.5, 0.5, 0.2625], ["Si", 0.75, 0.75, 0.2625], ["Si", 0.125, 0.375, 0.2187], ["Si", 0.375, 0.125, 0.2187], ["Si", 0.125, 0.875, 0.2187], ["Si", 0.375, 0.625, 0.2187], ["Si", 0.625, 0.375, 0.2187], ["Si", 0.875, 0.125, 0.2187], ["Si", 0.625, 0.875, 0.2187], ["Si", 0.875, 0.625, 0.2187], ["Si", 0.0, 0.25, 0.175], ["Si", 0.25, 0.0, 0.175], ["Si", 0.0, 0.75, 0.175], ["Si", 0.25, 0.5, 0.175], ["Si", 0.5, 0.25, 0.175], ["Si", 0.75, 0.0, 0.175], ["Si", 0.5, 0.75, 0.175], ["Si", 0.75, 0.5, 0.175], ["Si", 0.125, 0.125, 0.1312], ["Si", 0.375, 0.375, 0.1312], ["Si", 0.125, 0.625, 0.1312], ["Si", 0.375, 0.875, 0.1312], ["Si", 0.625, 0.125, 0.1312], ["Si", 0.875, 0.375, 0.1312], ["Si", 0.625, 0.625, 0.1312], ["Si", 0.875, 0.875, 0.1312], ["Si", 0.9911, 0.0033, 0.0901], ["Si", 0.2493, 0.2548, 0.0865], ["Si", 0.0011, 0.4977, 0.0846], ["Si", 0.2581, 0.7421, 0.0876], ["Si", 0.4992, 0.9978, 0.0879], ["Si", 0.75, 0.2525, 0.0863], ["Si", 0.4994, 0.4985, 0.0848], ["Si", 0.7524, 0.7513, 0.0872], ["Si", 0.1253, 0.3712, 0.0368], ["Si", 0.3761, 0.127, 0.0456], ["Si", 0.1179, 0.87, 0.0541], ["Si", 0.3784, 0.6221, 0.0367], ["Si", 0.6284, 0.3764, 0.0403], ["Si", 0.8698, 0.1209, 0.0424], ["Si", 0.6243, 0.8734, 0.0436], ["Si", 0.8771, 0.6299, 0.0416], ["Si", 0.0206, 0.2095, 0.9982], ["Si", 0.2271, 0.0033, 0.0135], ["Si", 0.0261, 0.7454, 0.0024], ["Si", 0.2283, 0.5199, 0.9921], ["Si", 0.5203, 0.2251, 0.0002], ["Si", 0.7265, 0.0134, 0.9979], ["Si", 0.5333, 0.7295, 0.9963], ["Si", 0.7412, 0.521, 0.9969], ["Y", 0.2589, 0.403, 0.8735], ["B", 0.8915, 0.7229, 0.624], ["O", 0.3997, 0.968, 0.8384], ["O", 0.6282, 0.484, 0.6644], ["O", 0.343, 0.8555, 0.6883], ["O", 0.7154, 0.6045, 0.5866], ["B", 0.5461, 0.5777, 0.6632], ["Y", 0.1577, 0.3567, 0.6261], ["O", 0.8327, 0.5029, 0.8468], ["O", 0.5075, 0.7983, 0.9505], ["O", 0.0013, 0.0567, 0.7214], ["O", 0.1103, 0.2446, 0.5685], ["O", 0.3157, 0.2821, 0.6625], ["O", 0.4288, 0.4566, 0.4667], ["Y", 0.0146, 0.4412, 0.805], ["O", 0.0098, 0.8098, 0.9547], ["B", 0.3192, 0.5873, 0.5846], ["Y", 0.8026, 0.1083, 0.8312], ["O", 0.7802, 0.9501, 0.9543], ["O", 0.7148, 0.6851, 0.7394], ["O", 0.249, 0.4948, 0.9405], ["B", 0.0919, 0.1751, 0.8395], ["Y", 0.4088, 0.3983, 0.5302], ["O", 0.2068, 0.4153, 0.7907], ["O", 0.2893, 0.9085, 0.9809], ["O", 0.6069, 0.5042, 0.7632], ["O", 0.4012, 0.6104, 0.5523], ["O", 0.8119, 0.4654, 0.9552], ["O", 0.9605, 0.3733, 0.6641], ["O", 0.104, 0.1471, 0.6359], ["O", 0.1146, 0.7308, 0.7275], ["O", 0.9719, 0.2221, 0.9478], ["O", 0.2799, 0.781, 0.8818], ["O", 0.0746, 0.2918, 0.8558], ["B", 0.5138, 0.5438, 0.8688], ["O", 0.8357, 0.7175, 0.864], ["B", 0.0214, 0.4572, 0.6911], ["O", 0.931, 0.6386, 0.7999], ["O", 0.2423, 0.7796, 0.7895], ["O", 0.1168, 0.0898, 0.9889], ["Y", 0.9641, 0.2832, 0.5169], ["O", 0.124, 0.628, 0.4511], ["Y", 0.7627, 0.5224, 0.5155], ["O", 0.8669, 0.2924, 0.7909], ["Y", 0.0012, 0.0058, 0.9262], ["O", 0.522, 0.7098, 0.7689], ["O", 0.8874, 0.647, 0.6555], ["Y", 0.2051, 0.1129, 0.698], ["B", 0.3985, 0.1915, 0.6514], ["O", 0.7797, 0.7271, 0.4918], ["O", 0.8358, 0.9306, 0.871], ["O", 0.3597, 0.0754, 0.6471], ["O", 0.5828, 0.1034, 0.834], ["O", 0.376, 0.9188, 0.5673], ["Y", 0.5155, 0.3702, 0.7117], ["O", 0.8776, 0.8804, 0.7433], ["O", 0.3924, 0.5455, 0.8544], ["B", 0.675, 0.1915, 0.7468], ["B", 0.9811, 0.9509, 0.7434], ["B", 0.8676, 0.6207, 0.837], ["O", 0.619, 0.6085, 0.4534], ["O", 0.5766, 0.4339, 0.872], ["B", 0.1508, 0.8011, 0.7615], ["O", 0.0817, 0.9099, 0.7692], ["O", 0.4552, 0.2047, 0.5517], ["Y", 0.9285, 0.9484, 0.5423], ["Y", 0.5558, 0.23, 0.8972], ["O", 0.1098, 0.1322, 0.455], ["Y", 0.1792, 0.9397, 0.8375], ["B", 0.6294, 0.6895, 0.5977], ["Y", 0.3623, 0.9301, 0.9203], ["O", 0.389, 0.2577, 0.8609], ["O", 0.1829, 0.0113, 0.9026], ["B", 0.9045, 0.8277, 0.8648], ["O", 0.0274, 0.8235, 0.8668], ["Y", 0.4746, 0.9037, 0.6262], ["O", 0.7354, 0.0878, 0.7612], ["B", 0.4049, 0.9361, 0.7154], ["Y", 0.6665, 0.8226, 0.9051], ["Y", 0.6608, 0.88, 0.7591], ["Y", 0.4483, 0.7916, 0.5222], ["Y", 0.3201, 0.08, 0.5314], ["O", 0.7759, 0.3027, 0.4815], ["O", 0.6989, 0.2507, 0.6123], ["O", 0.2745, 0.4658, 0.5853], ["O", 0.5492, 0.9904, 0.8966], ["Y", 0.6889, 0.3914, 0.8153], ["O", 0.626, 0.1224, 0.9832], ["O", 0.531, 0.9379, 0.7128], ["O", 0.642, 0.629, 0.981], ["O", 0.2944, 0.783, 0.4797], ["Y", 0.2696, 0.6664, 0.6822], ["O", 0.851, 0.1249, 0.5394], ["B", 0.2246, 0.332, 0.7582], ["O", 0.6108, 0.406, 0.5373], ["O", 0.0698, 0.5204, 0.8739], ["Y", 0.912, 0.6779, 0.7296], ["O", 0.5213, 0.2268, 0.655], ["O", 0.759, 0.259, 0.8732], ["O", 0.1277, 0.5082, 0.677], ["O", 0.9577, 0.4699, 0.4819], ["O", 0.3417, 0.2918, 0.7486], ["O", 0.2858, 0.6702, 0.6154], ["O", 0.1022, 0.0279, 0.5682], ["O", 0.3418, 0.0196, 0.7407], ["Y", 0.6595, 0.2137, 0.54], ["O", 0.124, 0.6345, 0.9857], ["Y", 0.4005, 0.1545, 0.801], ["B", 0.611, 0.6294, 0.7567], ["O", 0.6026, 0.8816, 0.8306], ["Y", 0.4178, 0.7428, 0.8286], ["O", 0.6235, 0.1374, 0.4576], ["O", 0.0025, 0.0868, 0.8476], ["O", 0.4608, 0.2706, 0.9554], ["O", 0.5964, 0.7912, 0.5758], ["O", 0.1261, 0.2798, 0.7351], ["Y", 0.9076, 0.375, 0.9054], ["B", 0.5361, 0.9867, 0.8494], ["B", 0.101, 0.1335, 0.5916], ["O", 0.1918, 0.14, 0.8158], ["O", 0.9661, 0.4771, 0.7306], ["O", 0.8737, 0.4063, 0.5611], ["O", 0.4607, 0.9858, 0.4872], ["O", 0.5799, 0.2491, 0.769], ["O", 0.5633, 0.6825, 0.6384], ["O", 0.4425, 0.5618, 0.6884], ["O", 0.2758, 0.2578, 0.49], ["B", 0.6155, 0.17, 0.6289], ["O", 0.7148, 0.2559, 0.7115], ["O", 0.9717, 0.9446, 0.4775], ["Y", 0.1319, 0.6783, 0.911], ["Y", 0.7837, 0.4311, 0.6215], ["Y", 0.9145, 0.2429, 0.7242], ["O", 0.6097, 0.052, 0.6179], ["O", 0.9061, 0.8053, 0.5966], ["O", 0.5683, 0.6571, 0.8725]]}, "definitions": "The barrier for holes is the channel's valence edge less the insulator's, and that for electrons is the insulator's conduction edge less the channel's. By our own rule, the glass's valence edge passes over one filled level for every 20 anions, which in oxides usually puts it 0.2 to 0.7 eV under the highest, and with nitrogen can put it further. Its conduction edge passes over up to as many empty levels that are spread over fewer than ten atoms.", "run_times": ["r²SCAN and HSE06 on the channel's crystal in our DFT code (8 atoms): 26 s on 16 vCPUs (Intel Xeon).", "melt, quench and vibrations of the glass with PET-MAD, 6 runs (110 atoms): 1,364 to 1,529 s each on 4 vCPUs (Intel Xeon).", "r²SCAN relaxation of the glass in our DFT code, 6 runs (110 atoms): 277 to 984 s each on 16 vCPUs (AMD EPYC, Intel Xeon).", "levels of the glass in our DFT code, once with HSE06 and twice with dielectric-dependent PBE0, 6 runs (110 atoms): 266 to 336 s each on 16 vCPUs (AMD EPYC).", "melt and quench of the insulator on the channel with PET-MAD, 10 runs (224 atoms): 528 to 1,653 s each on 16 vCPUs (AMD EPYC, Intel Xeon).", "r²SCAN relaxation of the stack in our DFT code, 10 runs (224 atoms): 111 to 186 s each on 16 vCPUs (AMD EPYC, Intel Xeon)."]}